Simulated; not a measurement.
{"formula": "InAlP2Se8", "space_group": "P222", "property": "effective masses", "method": {"name": "r²SCAN+rVV10 without spin–orbit coupling or phonons, as the bare bands' conductivity masses, averaged over each edge's carriers at 300 K", "program": "The DFT code and BoltzTraP2 26.3.1"}, "notes": ["A carrier's mass is the harmonic mean over directions.", "The distance to the next band is the least at one k-point, among the states within 0.1 eV of the edge.", "Coordinates of k are in the reciprocal axes of the conventional cell.", "The remaining notes are on the crystal's structure and ground state.", "The gap in r²SCAN+rVV10 is typically 20 to 30% too narrow, by our tests."], "caution": "Some of these results are doubtful; see the notes after them.", "structure": {"cell": {"a": 6.009, "b": 6.404, "c": 9.333}, "sites": [["In", "1a", 0, 0, 0], ["Al", "1g", 0, 0.5, 0.5], ["P", "1c", 0, 0.5, 0], ["P", "1h", 0.5, 0.5, 0.5], ["Se", "4u", 0.2202, 0.2906, 0.1293], ["Se", "4u", 0.2709, 0.2908, 0.6208]], "relaxed_in": "r²SCAN+rVV10", "starting_structure": "a calculated one, made by putting other elements into a structure from the Materials Project or the Crystallography Open Database and relaxing it with the learned potential PET-OMat"}, "values": {"electron_mass_mₑ": 3.1, "electron_masses_by_direction_mₑ": {"along b": 2.1, "along a": 3.9, "along c": 4.4}, "electron_density_of_states_mass_mₑ": 5.3, "effective_density_of_conduction_states_at_300_K_per_cm3": 3.1e+20, "conduction_bottom_at": "near k = (0.33, 0.5, 0)", "distance_to_the_next_conduction_band_eV": 0.0, "hole_mass_mₑ": 1.4, "hole_masses_by_direction_mₑ": {"along b": 1.2, "along c": 1.4, "along a": 1.8}, "hole_density_of_states_mass_mₑ": 1.3, "effective_density_of_valence_states_at_300_K_per_cm3": 3.8e+19, "valence_top_at": "zone-boundary point k = (0, 0.5, 0)", "distance_to_the_next_valence_band_eV": 0.23}, "ground_state": {"method": "r²SCAN+rVV10", "program": "dft", "energy_above_hull_meV_per_atom": 81, "magnetic_order": "none"}, "notes_on_the_results": {"on_the_method": {"known_error": "We have no test on bands as narrow as its electrons', whose masses depend strongly on the functional, and whose real carriers often hop as small polarons, while in our tests the holes' masses of nine semiconductors were 13% off HSE06's."}}, "run_times": {"this_property": ["r²SCAN+rVV10 single point with band energies, 5 runs (12 atoms, 24 k-points): from 13 s (bands at 36 k-points) to 41 s (bands at 320 k-points) on 16 vCPUs (AMD EPYC), summing to 2.6 min.", "r²SCAN+rVV10 single point with band energies, 2 runs (12 atoms, 24 k-points): 14 s (bands at 1 k-point) and 23 s (bands at 11 k-points) on 4 vCPUs (AMD EPYC).", "BoltzTraP2, band interpolation and Boltzmann transport (12 atoms, 6 bands, 484 irreducible k-points): 11 s on 4 vCPUs (Intel Xeon).", "Together these used 44 vCPU-minutes."]}}